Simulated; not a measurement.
{"material": "amorphous Ta₇₆Zr₂₄ oxide", "family": "optical oxide films and glasses", "design": {"base": "Ta", "second": "Zr", "second_percent": 24, "third": null, "third_percent": 0, "fourth": null, "fourth_percent": 0}, "nominal_atomic_percent": {"O": 70.41, "Ta": 22.49, "Zr": 7.1}, "method": "One cell of this glass, which learned potentials quenched from the melt and DFT then relaxed. One cell's values scatter about the glass's. Springs kept the hot anions from pairing. So fast a quench leaves more disorder than a real glass has, and the composition may really crystallise or unmix. VASP then calculated the cells in r²SCAN+rVV10 at one k-point, without spin. A cell counts as relaxed if no force is over 0.15 eV/Å. A learned potential proposes how the ions follow a strain or a field, and directions in which it slides are pinned. That can leave one cell's modulus a fifth too high. The moduli are Voigt's averages, an upper bound. Neighbours are counted within 1.32 times the cation's usual distance to its three nearest anions, and their means are over the cations. The mean bond length averages each kind of bond's median. The formation energy is from the elements' crystals and molecules, whose runs had their own cutoff and k-meshes, with no correction. The electrons' responses are plain r²SCAN's. The spectrum is of independent electrons on a finer mesh, with the empty bands raised by HSE06's shift. Tauc's line is fitted where α is 30,000 to 200,000 per cm, and no gap is given where it ends well below the cells' lowest transitions. The index is at 633 nm, from ε∞ in a finite field, with that spectrum's dispersion.", "check_against_measurements": {"summary": "Against measurements on dense films and bulk glasses of oxides and oxynitrides, this method's mean error, and its root-mean-square error in a change, were: density 1% low and 5% (45 cases); Young's modulus 18% low and 21% (29 cases); index 1% high and 3% (34 cases); dielectric constant κ 3% low and 37% (76 cases); Tauc gap 13% low and 23% (31 cases, and 1 with no value). Over amorphous materials of all sorts, they were 1% high and 2% for 50 bond lengths, and 1% high and 13% for 53 coordination numbers. No formation energy or thermal conductivity was compared.", "properties": {"density": {"bar": "met", "least_change_taken_as_resolved": "12%"}, "Young's modulus": {"bar": "missed, with an error in a change of 21% (23% among films), against a bar of 11% and 64% for predicting no change", "least_change_taken_as_resolved": "26%"}, "refractive index": {"bar": "missed, with an error in a change of 4.1% among films, against a bar of 3.5% and 19% for predicting no change", "least_change_taken_as_resolved": "7%"}, "dielectric constant κ": {"bar": "missed, with an error in a change of 37% (45% among films), against a bar of 15% and 90% for predicting no change", "least_change_taken_as_resolved": "57%"}, "Tauc gap": {"bar": "missed, with an error in a change of 23%, against a bar of 9% and 39% for predicting no change", "least_change_taken_as_resolved": "26%"}, "mean bond length": {"bar": "missed, with an error in a change of 2.7% among films, against a bar of 2% and 22% for predicting no change", "least_change_taken_as_resolved": "4%"}, "mean coordination number": {"bar": "missed, with an error in a change of 13% (15% among films), against a bar of 10% and 69% for predicting no change", "least_change_taken_as_resolved": "17%"}}}, "atoms_in_the_cell": {"O": 69, "Ta": 22, "Zr": 7}, "density_g_per_cm3": 7.11, "youngs_modulus_gpa": 87.671, "mean_coordination": 5.69, "mean_bond_length_angstrom": 1.991, "formation_energy_ev_per_atom": -3.145, "static_dielectric_constant": 18.628, "refractive_index": 2.115, "tauc_gap_ev": 4.841, "bulk_modulus_gpa": 59.18, "shear_modulus_gpa": 34.982, "electronic_dielectric_constant": 4.296, "hse06_gap_between_levels_at_gamma_ev": 4.551, "failures": [], "structure_from_the_learned_potential": {"cubic_cell_side_angstrom": 11.126, "positions_angstrom": {"O": [[6.295, 8.053, 1.823], [5.711, 10.581, 3.566], [3.64, 8.304, 8.926], [1.938, 1.266, 6.473], [6.766, 1.348, 5.058], [9.059, 0.125, 4.209], [1.931, 6.654, 10.474], [3.962, 10.221, 1.373], [5.625, 3.219, 3.324], [4.694, 1.955, 6.566], [0.157, 0.646, 10.782], [3.694, 3.46, 4.674], [1.795, 6.653, 2.764], [8.762, 7.566, 1.138], [9.556, 6.046, 9.621], [10.082, 0.476, 8.379], [6.471, 7.271, 7.418], [1.497, 5.142, 5.2], [6.496, 0.037, 8.697], [1.065, 6.314, 7.924], [6.169, 4.301, 10.769], [10.247, 3.5, 3.151], [8.532, 1.501, 10.046], [8.324, 8.811, 8.99], [7.08, 10.627, 0.937], [2.726, 3.703, 7.445], [10.158, 5.03, 5.709], [3.364, 10.567, 5.198], [7.5, 2.168, 1.526], [0.637, 7.692, 5.189], [4.103, 5.4, 9.331], [4.157, 5.341, 2.051], [0.269, 8.805, 1.299], [0.339, 5.475, 1.174], [9.726, 7.561, 7.134], [8.007, 5.309, 7.442], [10.154, 6.715, 3.264], [9.474, 2.418, 5.392], [7.029, 6.947, 10.181], [5.197, 4.576, 6.366], [8.592, 4.61, 0.967], [10.707, 3.408, 10.558], [5.319, 6.523, 4.573], [0.317, 10.061, 6.295], [7.569, 2.493, 7.462], [9.309, 10.072, 0.011], [5.513, 9.264, 10.269], [3.721, 7.437, 0.92], [9.868, 1.023, 1.869], [1.607, 9.915, 3.562], [8.408, 10.691, 6.823], [2.679, 4.239, 0.052], [3.981, 8.418, 3.377], [1.991, 3.949, 2.588], [10.151, 3.144, 7.999], [7.95, 6.588, 4.886], [4.354, 2.363, 9.294], [8.077, 8.861, 3.709], [1.637, 1.895, 8.945], [7.336, 4.077, 5.344], [0.662, 1.196, 4.136], [6.002, 9.689, 6.279], [11.084, 9.086, 9.219], [3.787, 10.944, 8.139], [3.382, 1.215, 3.009], [4.628, 2.916, 1.069], [3.402, 6.471, 6.867], [2.124, 9.78, 10.624], [6.851, 5.783, 2.597]], "Ta": [[3.945, 10.334, 3.348], [3.648, 3.01, 2.754], [5.044, 6.969, 2.71], [8.985, 3.699, 6.626], [10.048, 1.605, 3.694], [8.022, 6.936, 8.678], [8.258, 7.198, 2.945], [11.015, 1.921, 9.359], [8.034, 0.891, 8.232], [2.364, 5.826, 1.018], [0.165, 9.882, 10.879], [2.854, 6.642, 8.718], [10.032, 5.036, 11.121], [3.321, 1.593, 7.773], [1.522, 11.024, 5.259], [6.596, 5.99, 5.96], [5.799, 2.882, 5.245], [3.187, 4.744, 6.076], [4.414, 3.799, 10.413], [3.795, 9.08, 11.075], [8.414, 0.746, 0.692], [0.007, 6.502, 6.407]], "Zr": [[0.328, 4.958, 3.442], [7.535, 8.798, 0.083], [9.986, 9.59, 7.622], [0.66, 8.207, 3.147], [6.663, 3.942, 1.564], [7.28, 10.467, 4.879], [5.296, 9.62, 8.061]]}}, "structure_relaxed_by_dft": {"cubic_cell_side_angstrom": 11.016, "positions_angstrom": {"O": [[6.374, 7.893, 1.807], [5.771, 10.414, 3.484], [3.587, 8.27, 8.855], [1.923, 1.344, 6.338], [6.793, 1.295, 4.871], [9.24, 10.99, 4.378], [1.915, 6.663, 10.402], [3.962, 10.052, 1.383], [5.567, 3.151, 3.34], [4.638, 1.839, 6.483], [0.111, 0.752, 10.768], [3.669, 3.4, 4.665], [1.82, 6.611, 2.772], [8.813, 7.126, 0.95], [9.4, 6.023, 9.415], [9.92, 0.479, 8.453], [6.269, 7.252, 7.334], [1.469, 5.161, 5.185], [6.449, 0.118, 8.589], [1.03, 6.274, 7.877], [6.152, 4.218, 10.701], [10.162, 3.401, 3.081], [8.372, 1.6, 10.016], [8.174, 8.778, 8.895], [6.915, 10.505, 0.829], [2.749, 3.74, 7.362], [10.024, 5.007, 5.639], [3.396, 10.389, 5.212], [7.515, 2.031, 1.749], [0.645, 7.714, 5.172], [4.098, 5.378, 9.272], [4.114, 5.188, 1.991], [0.263, 8.702, 1.263], [0.331, 5.445, 1.208], [9.577, 7.545, 7.026], [7.844, 5.321, 7.281], [10.057, 6.595, 3.284], [9.354, 2.391, 5.286], [6.892, 6.867, 10.052], [5.196, 4.463, 6.438], [8.505, 4.425, 1.002], [10.573, 3.66, 10.382], [5.006, 6.141, 4.515], [0.394, 10.006, 6.333], [7.243, 2.52, 7.153], [9.189, 9.914, 0.039], [5.487, 9.162, 10.145], [3.762, 7.321, 0.943], [9.781, 0.748, 1.904], [1.676, 9.806, 3.5], [8.334, 10.721, 6.776], [2.627, 4.166, 0.032], [4.07, 8.262, 3.389], [1.977, 3.89, 2.578], [9.714, 2.969, 7.954], [7.626, 6.785, 4.75], [4.338, 2.329, 9.192], [8.247, 8.869, 3.359], [1.534, 1.983, 8.834], [7.27, 4.145, 5.158], [0.755, 1.207, 4.028], [6.048, 9.613, 6.186], [10.977, 8.992, 9.165], [3.696, 10.849, 8.079], [3.391, 1.127, 3.054], [4.596, 2.789, 1.065], [3.411, 6.496, 6.795], [2.113, 9.78, 10.55], [6.769, 5.652, 2.581]], "Ta": [[3.989, 10.179, 3.347], [3.627, 2.928, 2.751], [5.017, 6.783, 2.657], [8.802, 3.69, 6.454], [10.001, 1.507, 3.636], [7.881, 6.91, 8.53], [8.202, 7.115, 2.848], [10.821, 2.057, 9.393], [7.948, 1.051, 8.128], [2.319, 5.746, 1.017], [0.178, 9.848, 10.792], [2.827, 6.59, 8.634], [9.786, 5.283, 0.088], [3.228, 1.617, 7.717], [1.567, 10.91, 5.208], [6.414, 5.951, 5.895], [5.796, 2.788, 5.279], [3.217, 4.771, 5.972], [4.392, 3.754, 10.327], [3.762, 8.961, 10.938], [8.305, 0.681, 0.692], [0.003, 6.482, 6.341]], "Zr": [[0.326, 4.866, 3.421], [7.451, 8.664, 0.055], [9.885, 9.583, 7.586], [0.644, 8.145, 3.129], [6.624, 3.787, 1.607], [7.337, 10.347, 4.795], [5.26, 9.575, 7.95]]}}, "run_times": ["melt and quench on the learned potential PET-MAD-S 1.6 (with VASP's single points, to correct its pressure), 6 runs (98 atoms): 6,289 to 7,630 s each on 4 vCPUs (AMD EPYC, Intel Xeon).", "r²SCAN+rVV10 relaxation in VASP, 6 runs (98 atoms): 571 to 1,982 s each on 16 vCPUs (AMD EPYC).", "r²SCAN response to a field in VASP, 4 runs (98 atoms): 2,167 to 2,618 s each on 16 vCPUs (AMD EPYC).", "r²SCAN+rVV10 force constants in VASP, 4 runs (98 atoms): 397 to 826 s each on 16 vCPUs (AMD EPYC, Intel Xeon).", "r²SCAN+rVV10 elastic constants in VASP, 6 runs (98 atoms): 988 to 1,693 s each on 16 vCPUs (AMD EPYC, Intel Xeon).", "HSE06 levels in VASP, 4 runs (98 atoms): 252 to 297 s each on 16 vCPUs (AMD EPYC).", "r²SCAN optical spectrum in VASP, 4 runs (98 atoms): 672 to 1,250 s each on 16 vCPUs (AMD EPYC, Intel Xeon).", "r²SCAN response to a field in VASP (again, by damped steps, as the Born charges had missed their sum rule) (98 atoms): 3,393 s on 16 vCPUs (AMD EPYC)."]}